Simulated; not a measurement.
{"title": "Zn(CH₃)₂(g) → ZnCH₃* + CH₃*, at the two atoms of one dimer (bare As and bare As) on GaAs(001)-β2(2×4)", "sort": "dissociative adsorption", "process": "epitaxy on GaAs from the vapour, or its doping, pretreatment or contamination", "equation": "Zn(CH₃)₂(g) → ZnCH₃* + CH₃*", "surface": "GaAs(001)-β2(2×4): two As dimers on top and one in a trench. It is clean. The site is the two atoms of one dimer (As and As), which are bare. That dimer is a top one. In the equation, * marks a group on the surface.", "molecules": ["dimethylzinc"], "series": [{"series": "dissociative adsorption, as the face changes (reaction: Zn(CH₃)₂(g) → ZnCH₃* + CH₃*; crystal: GaAs; cover of the other sites: none)", "what_changes": "the face", "here": "(001)-β2(2×4), at the two atoms of one dimer (bare As and bare As)"}, {"series": "dissociative adsorption, as the reaction changes (crystal: GaAs; face: (001)-β2(2×4); cover of the other sites: none; at the two atoms of one dimer (bare As and bare As))", "what_changes": "the reaction", "here": "Zn(CH₃)₂(g) → ZnCH₃* + CH₃*"}, {"series": "dissociative adsorption, as the crystal changes (reaction: Zn(CH₃)₂(g) → ZnCH₃* + CH₃*; face: (001)-β2(2×4); cover of the other sites: none; at the two atoms of one dimer (bare As and bare As))", "what_changes": "the crystal", "here": "GaAs"}, {"series": "dissociative adsorption, as the site changes (reaction: Zn(CH₃)₂(g) → ZnCH₃* + CH₃*; crystal: GaAs; face: (001)-β2(2×4); cover of the other sites: none)", "what_changes": "the site", "here": "at the two atoms of one dimer (bare As and bare As)"}], "method": {"slab": "The slab has 7 atomic layers, and was built at the bulk's r²SCAN+rVV10 lattice constants. Its lowest two layers are held, as is the underside's ending of H on three dangling bonds in four. The top's reconstruction and cover were chosen, and weren't tested against others. For this record DFT relaxed all but the 56 held atoms of the slab's 124 (Ga₄₄As₅₆H₂₄), in a periodic cell of 15.97 by 15.97 Å at 90° (2.55 nm²) that is 27.5 Å high.", "dft": "Plane-wave PAW DFT in our DFT code, with a cutoff of 510 eV (around which the plane waves fade out), the single k-point (0.25, 0.25), Gaussian smearing of 0.02 eV and a dipole correction. Each gas is one molecule in a box, at the same cutoff. Structures were converged on r²SCAN+rVV10's own forces, to 0.03 eV/Å unless a doubt says otherwise, by our optimiser, in which a learned potential only chooses the next point. Each energy is then a single point with a search for lower electronic states, magnetic ones included. The values in HSE06-D3(BJ), rev-vdW-DF2, RPBE and ωB97M-V are such single points on r²SCAN+rVV10's structures, and not those methods' own minima or saddles. RPBE has no dispersion term, so can put a state that dispersion binds, as it does a large adsorbed molecule, far too high.", "search": "Paths were searched with the potential PET-MAD (PET-MAD-S 1.6, learned from r²SCAN without spin), with D3(BJ) added. From 2 choices of reacting atoms it relaxed 112 poses with the bonds half made, tried to climb from 19 of them to saddles, and drove the bonds from 10 other starts, and found 9 paths, repeats included. 2 of the lowest paths were then tried in DFT. The record gives one that runs downhill from the gas if there is one, and otherwise the lowest, preferring those without side reactions. Each saddle has a negative curvature in DFT, and was followed down on both sides. A lower path, or another reaction altogether, may exist. Any barrier between the gas and the path's start wasn't searched for in DFT. For the product, DFT also began from a like step's form, with this step's elements put in and relaxed on a learned potential.", "zero_point_terms": "They are harmonic, from the vibrations of 15 atoms at and around the reacting bonds, with all the others held. Each is for r²SCAN+rVV10's own states, and needn't suit a method whose value is between others.", "warnings": "The optimiser's points go through the program's interface for dynamics, which can warn of a trajectory's energy whenever the search jumps to an unrelated structure. A real change of electronic state at a given structure shows against its single point, and is then listed as a doubt."}, "known_errors": ["This sort of step missed our check against measurements. Against 3 measured activation energies of hydrides' and HCl's sticking on Si(001) and Ge(001), with zero-point terms added and the lowest of our mechanisms for each, r²SCAN+rVV10 was off by 0.33 eV on average (98% of their mean size), and too low in each. On the same structures the error was 0.26 eV (77%) in HSE06-D3(BJ), 0.21 eV (62%) in rev-vdW-DF2, 0.19 eV (57%) in RPBE. An apparent activation energy of sticking is only a rough measure of the saddle's energy from the gas.", "In 94 random steps of this kind, a second search with two to four times the tries found a path more than 0.1 eV lower, or one with no barrier, in 6, where barriers averaged 1.0 eV. Six slower ones hadn't ended, and neither search can find a mechanism that wasn't among its routes.", "On our structures, mostly of non-metals, VASP's single points repeated 133 of r²SCAN+rVV10's barriers to 0.008 eV on average (1% of their mean size), and 159 reaction energies to 0.012 eV (1%). A finer k-mesh moved such values by under 0.01 eV on average (under 1%), and by 0.17 eV at most.", "Energies are electronic ones, extrapolated to no smearing, with no zero-point, thermal or entropy terms and no spin–orbit coupling. They hold for this slab and coverage, and the slab's size wasn't varied for this case."], "reacting_bonds": {"site_and_mechanism": "ZnCH₃ goes to a surface As atom and CH₃ to the other", "bonds_to_form": ["Zn125–As6", "C126–As4"], "bonds_to_break": ["Zn125–C126"], "bonds_free_to_break_or_stay": ["As4–As6"]}, "outcome": "One saddle was found on the path.", "values": [{"quantity": "barrier"}, {"quantity": "saddle's energy from the gas"}, {"quantity": "reverse barrier"}, {"quantity": "largest rise"}, {"quantity": "adsorption energy", "definition": "The energy of the adsorbed complex less that of the reactants apart. It's negative where the gas binds, before it reacts. Only places near the reacting sites were searched.", "eV": {"r²SCAN+rVV10": -0.49, "HSE06-D3(BJ)": -0.57, "rev-vdW-DF2": -0.36, "RPBE": 0.31, "ωB97M-V": -0.48}, "agreement": "The slab's 4 methods with dispersion agree on the sign, and span 0.21 eV, or 43% of r²SCAN+rVV10's value. RPBE, without dispersion, has the opposite sign to r²SCAN+rVV10.", "zero_point_term_to_add_eV": {"r²SCAN+rVV10": 0.02}}, {"quantity": "reaction energy", "definition": "The energy of the path's end less that of the reactants apart. It's negative where the step releases energy. The product is the minimum in which this path ends, and may not be the lowest.", "eV": {"r²SCAN+rVV10": -0.75, "HSE06-D3(BJ)": -0.91, "rev-vdW-DF2": -0.5, "RPBE": 0.26, "ωB97M-V": -0.79}, "agreement": "The slab's 4 methods with dispersion agree on the sign, and span 0.41 eV, or 55% of r²SCAN+rVV10's value. RPBE, without dispersion, has the opposite sign to r²SCAN+rVV10.", "zero_point_term_to_add_eV": {"r²SCAN+rVV10": 0.06}}, {"quantity": "reaction energy to the lowest product found", "definition": "The same equation's energy, to the lowest product found, which DFT relaxed from a form that this or a like step had reached. This case's series take this value. Its route or site, before it relaxed: ZnCH₃ goes to a surface As atom and CH₃ to the other. In it As4 is bonded to Ga14, Zn125 and Ga13; As6 is bonded to C126, Ga17, Ga16 and Zn125; Zn125 is bonded to C130, As4 and As6; C126 is bonded to H128, H127, H129 and As6.", "eV": {"r²SCAN+rVV10": -1.07, "HSE06-D3(BJ)": -1.22, "rev-vdW-DF2": -0.74, "RPBE": -0.02, "ωB97M-V": -1.1}, "agreement": "The slab's 4 methods with dispersion agree on the sign, and span 0.48 eV, or 45% of r²SCAN+rVV10's value."}], "states": {"about": "All of these are r²SCAN+rVV10's, unless a key names another method. An atom's number is its place in the cell, and a bonded neighbour is any atom within about 1.3 times the sum of the covalent radii, which at a saddle can be a mere contact. Energies count from the surface before the step, with any arriving gas far away. An imaginary wavenumber is from DFT's curvature along a direction that the optimiser's model gave, so its size is a lower limit. Bader's charges are left out where their basins were doubtful, and on a slab with covalent bonds between like atoms, where their signs can mislead. Löwdin's are on another scale, and are too positive by the electrons that their orbitals miss, as their mean shows. A slab's gap and edges are those of the whole thin slab at its k-points, surface states and underside included, so they aren't the material's own. Those points omit Γ, so they can overstate even the slab's gap, and serve only to compare states. Where a molecule has no bound empty level, its LUMO is a state of its box. The dipole is the whole cell's, and is positive where its positive end is on top.", "in_order": [{"state": "the surface before the step", "is": "a minimum", "lengths_Å": {"As4–As6": 2.51}, "bonded_neighbours_Å": {"As4": "Ga14 2.39, Ga13 2.52, As6 2.51", "As6": "Ga17 2.39, Ga16 2.52, As4 2.51"}, "loewdin_charges_e": {"As4": -0.03, "As6": -0.03, "mean of all atoms": 0.03}, "gap_eV": {"r²SCAN+rVV10": 1.57, "HSE06-D3(BJ)": 2.01}, "band_edges_from_the_vacuum_eV": {"r²SCAN+rVV10": {"highest_filled": -5.35, "lowest_empty": -3.77}, "HSE06-D3(BJ)": {"highest_filled": -5.56, "lowest_empty": -3.55}}, "dipole_e_Å": -0.84}, {"state": "the arriving gas", "is": "a molecule of ZnC₂H₆", "lengths_Å": {"Zn125–C126": 1.91}, "bonded_neighbours_Å": {"Zn125": "C130 1.91, C126 1.91", "C126": "H129 1.09, H127 1.09, H128 1.09, Zn125 1.91"}, "loewdin_charges_e": {"Zn125": 1.16, "C126": -1.02, "mean of all atoms": 0.04}, "homo_lumo_gap_eV": {"r²SCAN+rVV10": 5.88, "HSE06-D3(BJ)": 6.15}}, {"state": "the adsorbed complex", "is": "a minimum off the path, the lowest that was found with the gas whole, which may lie at another site", "energy_eV": -0.49, "lengths_Å": {"Zn125–C126": 1.93, "Zn125–As6": 3.05, "Zn125–As5": 3.1}, "bonded_neighbours_Å": {"As5": "Ga15 2.39, Ga16 2.53, As3 2.50", "As6": "Ga17 2.39, Ga16 2.53, As4 2.51", "Zn125": "C126 1.93, C130 1.93", "C126": "H129 1.09, H128 1.09, H127 1.09, Zn125 1.93"}, "loewdin_charges_e": {"As5": -0.08, "As6": -0.09, "Zn125": 1.2, "C126": -0.99, "mean of all atoms": 0.03}, "gap_eV": {"r²SCAN+rVV10": 1.58, "HSE06-D3(BJ)": 2.01}, "dipole_e_Å": -0.88}, {"state": "the path's start", "is": "a minimum", "energy_eV": -0.32, "lengths_Å": {"Zn125–As6": 3.1, "C126–As4": 3.89, "Zn125–C126": 1.93, "As4–As6": 2.52}}, {"state": "the saddle", "is": "a saddle", "energy_eV": 1.18, "lengths_Å": {"Zn125–As6": 2.4, "C126–As4": 2.31, "Zn125–C126": 2.29, "As4–As6": 2.5}, "angles_deg": {"C126–Zn125–As6": 92, "As4–As6–Zn125": 71, "Zn125–C126–As4": 76, "As6–As4–C126": 89}, "imaginary_wavenumber_per_cm": 178, "bonded_neighbours_Å": {"As4": "C126 2.31, As6 2.50, Ga13 2.61, Ga14 2.70, Zn125 2.84", "As6": "Zn125 2.40, Ga17 2.40, Ga16 2.50, As4 2.50", "Zn125": "C130 1.93, C126 2.29, As6 2.40, As4 2.84", "C126": "H128 1.09, H127 1.09, H129 1.10, Zn125 2.29, As4 2.31"}, "loewdin_charges_e": {"As4": 0.08, "As6": -0.27, "Zn125": 1.24, "C126": -0.8, "mean of all atoms": 0.03}, "gap_eV": {"r²SCAN+rVV10": 1.33, "HSE06-D3(BJ)": 1.69}, "dipole_e_Å": -0.44}, {"state": "the path's end", "is": "a minimum", "energy_eV": -0.75, "lengths_Å": {"Zn125–As6": 2.38, "C126–As4": 1.99, "Zn125–C126": 7.69, "As4–As6": 3.7}, "bonded_neighbours_Å": {"As4": "C126 1.99, Ga14 2.38, Ga13 2.49", "As6": "Ga17 2.35, Ga16 2.46, Zn125 2.38", "Zn125": "C130 1.94, As6 2.38, As8 2.87", "C126": "H127 1.09, H128 1.09, H129 1.09, As4 1.99"}, "loewdin_charges_e": {"As4": 0.14, "As6": -0.46, "Zn125": 1.15, "C126": -0.6, "mean of all atoms": 0.03}, "gap_eV": {"r²SCAN+rVV10": 1.59, "HSE06-D3(BJ)": 2.03}, "dipole_e_Å": -0.67, "other_bonds_since_the_reactants": "As8–Zn125 formed"}]}, "structures": {"about": "Positions in Å of the reacting groups and the atoms that hold them, with the vacuum along +z. The slab is periodic in its plane, so two bonded atoms may be printed a cell apart. The minima and saddles are r²SCAN+rVV10's.", "the path's start": "As4 8.02 6.72 15.60; As6 8.01 9.23 15.60; As8 8.02 14.71 15.61; Ga13 6.06 6.19 14.11; Ga14 9.48 6.13 13.80; Ga16 6.06 9.78 14.10; Ga17 9.47 9.84 13.82; Zn125 8.33 8.30 18.53; C126 6.42 8.22 18.81; H127 5.95 7.51 18.13; H128 6.18 7.90 19.83; H129 5.96 9.19 18.65; C130 10.25 8.37 18.44; H131 10.72 8.12 19.40; H132 10.64 7.68 17.69; H133 10.59 9.38 18.17", "the saddle": "As4 7.76 7.07 16.03; As6 7.91 9.48 15.40; As8 8.02 14.71 15.61; Ga13 6.08 6.25 14.22; Ga14 9.11 6.01 13.94; Ga16 5.86 9.87 14.03; Ga17 9.59 9.83 13.72; Zn125 8.28 9.27 17.76; C126 6.64 7.69 17.96; H127 5.81 7.04 17.66; H128 7.10 7.26 18.85; H129 6.16 8.65 18.19; C130 9.17 9.72 19.41; H131 8.44 9.81 20.21; H132 9.88 8.93 19.68; H133 9.72 10.66 19.33", "the path's end": "As4 7.99 6.27 15.74; As6 7.96 9.97 15.73; As8 8.05 14.53 15.45; Ga13 6.08 6.13 14.14; Ga14 9.45 6.03 13.89; Ga16 6.07 9.89 14.16; Ga17 9.43 10.05 13.90; Zn125 7.41 12.05 16.75; C126 7.89 4.38 16.36; H127 7.89 3.69 15.52; H128 8.75 4.17 17.00; H129 6.97 4.25 16.93; C130 6.57 12.87 18.30; H131 5.72 13.47 17.99; H132 6.23 12.10 19.00; H133 7.29 13.51 18.80"}, "run_times": ["relaxations with the learned potential PET-MAD and D3(BJ) (124 atoms): 31 s on 8 vCPUs (AMD EPYC).", "search for the step's paths with the learned potential PET-MAD and D3(BJ) (133 atoms): 3,082 s on 16 vCPUs (AMD EPYC).", "r²SCAN+rVV10 relaxation in our DFT code, with the learned potential PET-MAD choosing the steps, 5 runs (124 to 133 atoms): 123 to 396 s each on 16 vCPUs (AMD EPYC, Intel Xeon, Intel Xeon 6975P-C).", "r²SCAN+rVV10 single point in our DFT code, with a search for lower electronic states, 8 runs (124 to 133 atoms): 259 to 921 s each on 16 vCPUs (AMD EPYC, AMD EPYC 9755, Intel Xeon, Intel Xeon Platinum 8488C).", "r²SCAN+rVV10 relaxation of a molecule in our DFT code, with the learned potential PET-MAD choosing the steps (9 atoms): 16 s on 8 vCPUs (AMD EPYC).", "r²SCAN+rVV10 single point of a molecule in our DFT code, with a search for lower electronic states (9 atoms): 17 s on 8 vCPUs (AMD EPYC).", "r²SCAN+rVV10 search for saddles and their ends in our DFT code, with the learned potential PET-MAD choosing the steps (133 atoms): 3,736 s on 16 vCPUs (AMD EPYC).", "rev-vdW-DF2 single point in our DFT code, with a search for lower electronic states, 2 runs (124 to 133 atoms): 261 to 398 s each on 16 vCPUs (AMD EPYC, AMD EPYC 9755).", "RPBE single point in our DFT code, with a search for lower electronic states, 2 runs (124 to 133 atoms): 142 to 215 s each on 16 vCPUs (AMD EPYC, Intel Xeon 6975P-C).", "HSE06-D3(BJ) single point in our DFT code, with a search for lower electronic states (133 atoms): 42 s on one H100.", "ωB97M-V single point in our DFT code, with a search for lower electronic states (133 atoms): 128 s on one H100.", "rev-vdW-DF2 single point of a molecule in our DFT code, with a search for lower electronic states (9 atoms): 94 s on 8 vCPUs (Intel Xeon).", "RPBE single point of a molecule in our DFT code, with a search for lower electronic states (9 atoms): 56 s on 8 vCPUs (Intel Xeon).", "HSE06-D3(BJ) single point of a molecule in our DFT code, with a search for lower electronic states (9 atoms): 121 s on 8 vCPUs (Intel Xeon).", "ωB97M-V single point of a molecule in our DFT code, with a search for lower electronic states (9 atoms): 247 s on 8 vCPUs (Intel Xeon).", "a run of our DFT code that needed more memory, 4 runs (124 to 133 atoms): 432 to 1,515 s each on 16 vCPUs (AMD EPYC, AMD EPYC 9R45, Intel Xeon).", "HSE06-D3(BJ) single point in our DFT code, with a search for lower electronic states (124 atoms): 2,508 s on 32 vCPUs (Intel Xeon).", "ωB97M-V single point in our DFT code, with a search for lower electronic states (124 atoms): 3,256 s on 32 vCPUs (AMD EPYC).", "rev-vdW-DF2 single points on 3 structures in our DFT code, with a search for lower electronic states (133 atoms): 592 s on 16 vCPUs (AMD EPYC).", "RPBE single points on 3 structures in our DFT code, with a search for lower electronic states (133 atoms): 2,036 s on 16 vCPUs (Intel Xeon).", "HSE06-D3(BJ) single points on 3 structures in our DFT code, with a search for lower electronic states (133 atoms): 5,982 s on 32 vCPUs (Intel Xeon).", "ωB97M-V single points on 3 structures in our DFT code, with a search for lower electronic states (133 atoms): 15,110 s on 32 vCPUs (Intel Xeon).", "r²SCAN+rVV10 force constants by finite differences in our DFT code, 4 runs (124 to 133 atoms): 1,491 to 8,831 s each on 16 vCPUs (AMD EPYC, Intel Xeon, Intel Xeon 6975P-C).", "r²SCAN+rVV10 force constants by finite differences in our DFT code (9 atoms): 778 s on 8 vCPUs (Intel Xeon)."]}